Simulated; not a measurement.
{"formula": "Ca2Ni3PdSn4", "space_group": "P-4m2", "property": "electric field gradients and quadrupole couplings", "method": {"name": "r²SCAN", "program": "our DFT code", "known_error": "In our tests on 74 crystals, 83 quadrupole couplings of various elements lay typically 10% from the measured ones, and within 25% four times in five, though small ones can be far off."}, "notes": ["The gradients are for atoms at rest. Vzz is the tensor's principal value of largest size. A coupling is the size of eQVzz/h, for the isotope's tabulated quadrupole moment Q (Stone, IAEA, INDC(NDS)-0833, 2021). A site's number counts its element's sites in the structure's order.", "Spin–orbit coupling is left out, which can move the gradients at and beside Sn. In our tests it moved some heavy elements' by next to nothing, and Bi's in Bi₂Se₃ by over half.", "The gradient at Pd is what is left of large parts that cancel. In our repeats of gradients over 0.3 × 10²¹ V/m² that passed our other checks, our DFT code's and VASP's sizes differed by over a quarter at 3 of 36 sites of Pd and 12 of 55 of Pt."], "caution": "Some of these results are doubtful; see the notes after them.", "structure": {"cell": {"a": 4.428, "c": 10.343}, "sites": [["Ca", "2g", 0, 0.5, 0.2459], ["Ni", "1a", 0, 0, 0], ["Ni", "2g", 0, 0.5, 0.6264], ["Pd", "1b", 0.5, 0.5, 0], ["Sn", "1c", 0.5, 0.5, 0.5], ["Sn", "1d", 0, 0, 0.5], ["Sn", "2g", 0, 0.5, 0.8676]], "relaxed_in": "r²SCAN", "starting_structure": "a calculated one from the Alexandria database"}, "values": {"sites": {"Ca": {"Vzz_1e21_V_per_m2": 0.53, "asymmetry": 0.08, "Vzz_axis": "along c", "isotope": "43Ca", "quadrupole_coupling_size_MHz": 0.52, "highest_NQR_line_MHz": 0.111}, "Ni1": {"Vzz_1e21_V_per_m2": null}, "Ni2": {"Vzz_1e21_V_per_m2": -1.81, "asymmetry": 0.04, "isotope": "61Ni", "quadrupole_coupling_size_MHz": 7.09, "highest_NQR_line_MHz": 3.55}, "Pd": {"Vzz_1e21_V_per_m2": 3.72, "asymmetry": 0.0, "isotope": "105Pd", "quadrupole_coupling_size_MHz": 59.4, "highest_NQR_line_MHz": 17.8}, "Sn1": {"Vzz_1e21_V_per_m2": -10.7, "asymmetry": 0.0}, "Sn2": {"Vzz_1e21_V_per_m2": -10.9, "asymmetry": 0.0}, "Sn3": {"Vzz_1e21_V_per_m2": -2.21, "asymmetry": 0.81}}}, "ground_state": {"method": "r²SCAN", "program": "our DFT code", "energy_above_hull_meV_per_atom": 46, "magnetic_order": "none"}, "notes_on_the_results": {"notes": ["In 10²¹ V/m², Vzz comes out as −0.19 (asymmetry 0.00) at Ni1. That isn't given as a value, since it changes much with the k-points.", "The gradient at Ni2 is less sure than the known error says. In our repeats of gradients over 0.3 × 10²¹ V/m² that passed our other checks, our DFT code's and VASP's sizes differed by over a quarter at 17 of 48 sites of Ni and 12 of 44 of Ir, against 4% of all others.", "At Ni2, Pd, Sn1, Sn2 and Sn3, a coarser mesh of k-points may change the gradient by up to a quarter, or by 0.04 × 10²¹ V/m² where it is small.", "Where the asymmetry is near 1, Vzz's sign and axis say little."]}, "run_times": {"this_property": ["Our DFT code, r²SCAN single point with electric field gradients, 2 runs (10 atoms): 23 s (968 k-points) and 36 s (1,960 k-points) on 16 vCPUs (AMD EPYC)."]}}